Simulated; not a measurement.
{"formula": "Ba2HfNbN4", "space_group": "P4mm", "property": "plasma frequency and Fermi velocity", "method": {"name": "r²SCAN", "program": "The DFT code and BoltzTraP2 26.3.1", "known_error": "In our tests on 28 metals, its plasma frequencies missed the measured ones by 13% in the median and were mostly too high, most of all in the magnets Fe and FeSn, at 1.7 and 2.6 times the measured."}, "notes": ["BoltzTraP2 interpolated the bands from 147 irreducible k-points. The sums over the Fermi surface are at 300 K, without spin–orbit coupling. The plasma frequency is Drude's, unscreened. All electrons are taken to have one mean free path λ, which isn't calculated. Correlations that make electrons heavier are left out."], "structure": {"cell": {"a": 4.114, "c": 8.26}, "sites": [["Ba", "1a", 0, 0, 0], ["Ba", "1b", 0.5, 0.5, 0.3071], ["Hf", "1a", 0, 0, 0.5763], ["Nb", "1b", 0.5, 0.5, 0.7397], ["N", "1a", 0, 0, 0.3367], ["N", "1b", 0.5, 0.5, 0.9638], ["N", "2c", 0.5, 0, 0.6642]], "relaxed_in": "r²SCAN", "starting_structure": "a calculated one from the Open Quantum Materials Database"}, "values": {"plasma_frequency_eV": 2.65, "rms_fermi_velocity_1e5_m_per_s": 3.02, "resistivity_times_mean_free_path_1e-16_ohm_m2": 23.3, "lowest_plasma_frequency_eV": 2.21, "highest_plasma_frequency_eV": 2.84, "resistivity_times_mean_free_path_along_best_axis_1e-16_ohm_m2": 20.8, "resistivity_times_mean_free_path_along_worst_axis_1e-16_ohm_m2": 30.7}, "ground_state": {"method": "r²SCAN", "program": "dft", "energy_above_hull_meV_per_atom": 72, "magnetic_order": "none"}, "notes_on_the_results": {"notes": ["The plasma frequency is 2.84 eV in the ab plane and 2.21 along c, with a root mean square of 2.65. On their own k-mesh, these sums have 0.51 states per eV and atom at the Fermi level.", "The resistivity times λ is 20.8 × 10⁻¹⁶ Ω m² in the ab plane and 30.7 along c, with a harmonic mean of 23.3."]}, "run_times": {"this_property": ["r²SCAN single point with band energies, 2 runs (8 atoms, 300 k-points): 14 s (bands at 65 k-points) and 22 s (bands at 147 k-points) on 4 vCPUs.", "r²SCAN single point with band energies (8 atoms, 300 k-points, bands at 320 k-points): 13 s on 16 vCPUs (Intel Xeon).", "BoltzTraP2, band interpolation and Boltzmann transport, 2 runs (8 atoms, 4 bands): 4 s (65 irreducible k-points) and 4 s (147 irreducible k-points) on 4 vCPUs (Intel Xeon).", "Together these used 6.4 vCPU-minutes."]}}